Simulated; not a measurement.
{"title": "On LaF₃(0001), one La atom takes 1 Br in exchange for the surface's halide", "sort": "ligand exchange", "process": "A model of a step in thermal atomic layer etching. Materials and reagents are varied systematically, so this pair needn't be a known or workable etch.", "surface": "LaF₃(0001). The reacting atom is one of the top La atoms, chosen for its low coordination. It starts with 9 F as neighbours, of which no F is terminal.", "notation": "Each energy is that of its equation's right side less the left, so it's negative where energy is released. What isn't in square brackets is a gas.", "series": [{"series": "On fluorides and fluorinated surfaces, a metal atom takes 1 Br in exchange for the surface's halide", "what_changes": "the surface", "here": "LaF₃(0001)"}, {"series": "On LaF₃(0001), one La atom takes 1 of an anionic ligand in exchange for the surface's halide", "what_changes": "the ligand", "here": "Br"}, {"series": "On LaF₃(0001), one La atom takes one Br after another", "what_changes": "their number", "here": 1}], "method": {"slab": "The slab was cut from the crystal, at r²SCAN+rVV10's lattice, as a stoichiometric and nonpolar one whose ending the learned potential PET-MAD chose. Both its sides were relaxed in r²SCAN+rVV10 before its lowest atoms were held. For this record DFT relaxed all but the 24 held atoms of the slab's 108 (La₂₇F₈₁), in a periodic cell of 12.39 by 12.39 Å at 60° (1.33 nm²) that is 30 Å high.", "dft": "Plane-wave PAW DFT in our DFT code, with a cutoff of 570 eV (around which the plane waves fade out), the Γ point alone, Gaussian smearing of 0.02 eV and a dipole correction. Each gas is one molecule in a box, at the same cutoff. Structures were converged on r²SCAN+rVV10's own forces, to 0.03 eV/Å unless a doubt says otherwise, by our optimiser, in which a learned potential only chooses the next point. Each energy is then a single point with a search for lower electronic states, magnetic ones included. The values in HSE06-D3(BJ), rev-vdW-DF2, RPBE and ωB97M-V are such single points on r²SCAN+rVV10's structures, and not those methods' own minima or saddles. RPBE has no dispersion term, so can put a state that dispersion binds, as it does a large adsorbed molecule, far too high.", "search": "Each changed surface was searched with the potential PET-MAD-S 1.6, learned from r²SCAN without spin, with D3(BJ) added, in 144 to 480 relaxations from random starts, short hot dynamics, ligands placed anew and hops of anions. Only forms in which every ligand is whole and bonded to the reacting atom, and no other metal atom has moved by over 1.6 Å, were counted. Those counts include a deeper search, from new starts and with more moves of anions, for the surface without its La atom and 3 F. The vacancy was also searched without the limit on moves, which gained 0.1 eV at most. Molecules' shapes and spins were searched with the learned potential OrbMol-v2. DFT relaxed the lowest one or few of each, and its own lowest is given. A lower form may exist.", "crystal": "The bulk crystal is LaF₃ in the space group P-3c1, relaxed in r²SCAN+rVV10, with a 4×4×3 mesh of k-points."}, "known_errors": ["This sort missed our check against the temperatures at which chlorosilanes and TiCl₄ begin to etch fluoride powders, which tests only an order. Over 17 cases, the energy of an atom's whole removal from one flat face in r²SCAN+rVV10 put 28 of 38 like pairs (74%) in the measured order, where the mark was 75% and chance gives 50%. Those cases rest on seven slabs, and no other ligand or sort of surface was tested.", "A search with twice the effort and another seed led DFT to a form of one of the changed surfaces over 0.1 eV lower in 11 of 46 repeated cases (by up to 1.33 eV). Those repeats were made without any deeper search. On halides, slabs with 1.5 to 2.1 times the atoms changed 12 cases' energies by 0.076 eV on average (2.1% of their mean size), and by at most 0.22. VASP, on the same structures and where it found the same total moments, changed 26 cases' energies by 0.035 eV on average (1.3% of their mean size), and by at most 0.18. A finer k-mesh changed 24 cases' energies by 0.007 eV on average (0.2% of their mean size), and by at most 0.08.", "With two or more ligands on the atom, one search alone can miss a far lower form. ", "Molecules and crystals passed our check of the changes between like cases, against measured or tabulated enthalpies, which include the vibrations that these energies lack. r²SCAN+rVV10's mean errors, with their shares of the enthalpies' mean size, were 0.17 eV (5%) for 19 sublimations of halides, 0.10 eV (9%) for 13 gaseous dimers and adducts, 0.31 eV (33%) for 9 gas reactions that each exchange two to four F for Cl (half of it from InF₃ alone) and 0.33 eV (35%) for 4 reactions that form gaseous acetylacetonates. In the first two groups its values mostly lie above the enthalpies. On r²SCAN+rVV10's structures the four shares were 4, 8, 50 and 52% in HSE06-D3(BJ); 11, 10, 39 and 46% in rev-vdW-DF2; 43, 42, 41 and 53% in RPBE; 4, 5, 35 and 24% in ωB97M-V.", "Energies are electronic ones, extrapolated to no smearing, with no zero-point, thermal or entropy terms and no spin–orbit coupling. They hold for this slab and coverage, and the slab's size wasn't varied for this case.", "These are differences between minima. No barrier was calculated, nor any decomposition of the ligands, and each gas is the one written molecule, though some would condense or form larger ones."], "values": [{"quantity": "energy to take up the last ligand from its acid", "definition": "[the starting surface] + HBr → [the surface with 1 Br on its La atom and 1 F fewer] + HF", "eV": {"r²SCAN+rVV10": -0.23, "HSE06-D3(BJ)": -0.42, "rev-vdW-DF2": -0.14, "RPBE": 0.05, "ωB97M-V": -0.29}, "agreement": "The 4 methods with dispersion agree on the sign, and span 0.28 eV, or 122% of r²SCAN+rVV10's value. RPBE, without dispersion, has the opposite sign to r²SCAN+rVV10."}, {"quantity": "energy for the atom to leave with its ligands", "definition": "[the surface with 1 Br on its La atom and 1 F fewer] → [the surface without its La atom and 3 F] + LaF₂Br", "eV": {"r²SCAN+rVV10": 6.45, "HSE06-D3(BJ)": 6.14, "rev-vdW-DF2": 5.48, "RPBE": 2.98, "ωB97M-V": 6.71}, "agreement": "The 4 methods with dispersion agree on the sign, and span 1.23 eV, or 19% of r²SCAN+rVV10's value. RPBE, without dispersion, has the same sign as r²SCAN+rVV10."}, {"quantity": "energy for the atom to leave as its plain halide", "definition": "[the starting surface] → [the surface without its La atom and 3 F] + LaF₃", "eV": {"r²SCAN+rVV10": 6.3, "HSE06-D3(BJ)": 5.88, "rev-vdW-DF2": 5.32, "RPBE": 3.04, "ωB97M-V": 6.5}, "agreement": "The 4 methods with dispersion agree on the sign, and span 1.18 eV, or 19% of r²SCAN+rVV10's value. RPBE, without dispersion, has the same sign as r²SCAN+rVV10."}, {"quantity": "energy of the whole removal from this site", "definition": "[the starting surface] + HBr → [the surface without its La atom and 3 F] + LaF₂Br + HF", "eV": {"r²SCAN+rVV10": 6.22, "HSE06-D3(BJ)": 5.72, "rev-vdW-DF2": 5.33, "RPBE": 3.04, "ωB97M-V": 6.41}, "agreement": "The 4 methods with dispersion agree on the sign, and span 1.08 eV, or 17% of r²SCAN+rVV10's value. RPBE, without dispersion, has the same sign as r²SCAN+rVV10."}, {"quantity": "energy of the whole removal from the bulk crystal", "definition": "[one La atom's share of the bulk crystal] + HBr → LaF₂Br + HF", "eV": {"r²SCAN+rVV10": 4.48, "HSE06-D3(BJ)": 4.25, "rev-vdW-DF2": 3.94, "RPBE": 2.37, "ωB97M-V": 4.64}, "agreement": "The 4 methods with dispersion agree on the sign, and span 0.70 eV, or 16% of r²SCAN+rVV10's value. RPBE, without dispersion, has the same sign as r²SCAN+rVV10."}, {"quantity": "energy to take up the last ligand from another reagent", "definition": "[the starting surface] + SiBr₄ → [the surface with 1 Br on its La atom and 1 F fewer] + SiFBr₃", "eV": {"r²SCAN+rVV10": -0.78, "HSE06-D3(BJ)": -0.83, "rev-vdW-DF2": -0.62, "RPBE": -0.4, "ωB97M-V": -0.83}, "agreement": "The 4 methods with dispersion agree on the sign, and span 0.21 eV, or 27% of r²SCAN+rVV10's value. RPBE, without dispersion, has the same sign as r²SCAN+rVV10."}, {"quantity": "energy of the whole removal from this site by that reagent", "definition": "[the starting surface] + SiBr₄ → [the surface without its La atom and 3 F] + LaF₂Br + SiFBr₃", "eV": {"r²SCAN+rVV10": 5.67, "HSE06-D3(BJ)": 5.31, "rev-vdW-DF2": 4.85, "RPBE": 2.58, "ωB97M-V": 5.88}, "agreement": "The 4 methods with dispersion agree on the sign, and span 1.03 eV, or 18% of r²SCAN+rVV10's value. RPBE, without dispersion, has the same sign as r²SCAN+rVV10."}], "states": {"about": "All of these are r²SCAN+rVV10's, unless a key names another method. An atom's number is its place in the cell, and a bonded neighbour is any atom within about 1.3 times the sum of the covalent radii. A slab's gap and edges are those of the whole thin slab at its k-points, surface states and underside included, so they aren't the material's own. Where a molecule has no bound empty level, its LUMO is a state of its box. The dipole is the whole cell's, and is positive where its positive end is on top. Numbers differ from state to state. Positions are those of the reacting atom, its ligands and their bonded neighbours, or of the atoms around a vacancy, with the vacuum along +z.", "each": [{"state": "the starting surface", "formula": "La₂₇F₈₁", "bonded_neighbours_Å": {"La27": "9 F at 2.37 to 2.97"}, "bonds_that_tie_it_to_the_surface_Å": {"La27": [2.37, 2.41, 2.42, 2.43, 2.48, 2.49, 2.51, 2.59, 2.97]}, "bader_charges_e": {"La27": 2.39}, "gap_eV": {"r²SCAN+rVV10": 6.93, "HSE06-D3(BJ)": 9.03}, "band_edges_from_the_vacuum_eV": {"r²SCAN+rVV10": {"highest_filled": -8.97, "lowest_empty": -2.04}, "HSE06-D3(BJ)": {"highest_filled": -10.04, "lowest_empty": -1.01}}, "dipole_e_Å": 0.01, "positions_Å": "La27 4.07 2.27 14.47; F65 6.55 1.16 13.26; F75 4.26 2.13 12.07; F83 3.93 4.47 13.26; F84 1.91 1.52 13.26; F85 4.13 0.00 13.67; F86 2.06 3.58 15.10; F87 6.19 3.58 14.66; F98 5.65 0.96 15.67; F99 2.54 0.83 15.67"}, {"state": "the surface with 1 Br on its La atom and 1 F fewer", "formula": "La₂₇BrF₈₀", "other_starts_relaxed_by_dft_lie_higher_by_eV": [0.05, 0.14, 0.14], "bonded_neighbours_Å": {"La27": "8 F at 2.42 to 2.82, Br108 3.07"}, "bonds_that_tie_it_to_the_surface_Å": {"La27": [2.42, 2.43, 2.43, 2.44, 2.44, 2.49, 2.58, 2.82]}, "ligands'_bonds_to_metal_atoms_Å": ["Br: Br108–La7 3.23, Br108–La19 3.24, Br108–La27 3.07"], "rise_from_its_starting_place_Å": 0.01, "bader_charges_e": {"La27": 2.36, "Br108": -0.71}, "gap_eV": {"r²SCAN+rVV10": 5.41, "HSE06-D3(BJ)": 7.08}, "band_edges_from_the_vacuum_eV": {"r²SCAN+rVV10": {"highest_filled": -7.75, "lowest_empty": -2.34}, "HSE06-D3(BJ)": {"highest_filled": -8.3, "lowest_empty": -1.22}}, "dipole_e_Å": -0.17, "positions_Å": "La7 6.15 -1.18 14.46; La19 8.32 2.32 14.51; La27 3.97 2.43 14.48; F75 4.28 2.10 12.09; F83 3.70 4.43 13.15; F84 1.88 1.53 13.26; F85 4.21 0.10 13.85; F86 1.94 3.61 15.12; F87 6.17 3.57 14.17; F97 4.27 5.04 15.53; F98 2.49 0.91 15.69; Br108 5.98 1.30 16.51"}, {"state": "HBr", "formula": "HBr", "bonded_neighbours_Å": {"H1": "Br2 1.42"}, "bader_charges_e": {"H1": 0.13, "Br2": -0.13}}, {"state": "HF", "formula": "HF", "bonded_neighbours_Å": {"H1": "F2 0.92"}, "bader_charges_e": {"H1": 0.72, "F2": -0.72}}, {"state": "the surface without its La atom and 3 F", "formula": "La₂₆F₇₈", "other_starts_relaxed_by_dft_lie_higher_by_eV": [0.05, 0.15], "bonded_neighbours_Å": {"F82": "La15 2.37, La26 2.47, La14 2.67", "F73": "La25 2.37, La26 2.58, La24 2.66", "F81": "La5 2.45, La24 2.46, La22 2.61", "F94": "La7 2.43, La19 2.55, La25 2.61", "F84": "La19 2.33, La22 2.37", "F83": "La7 2.31, La14 2.42", "F95": "La14 2.32, La15 2.37", "La15": "8 F at 2.37 to 2.96"}, "gap_eV": {"r²SCAN+rVV10": 6.39, "HSE06-D3(BJ)": 8.53}, "dipole_e_Å": 0.2, "positions_Å": "La15 0.14 2.26 14.46; F73 4.30 2.24 11.92; F81 4.04 4.77 13.41; F82 2.01 1.29 13.35; F83 4.10 -0.75 15.29; F84 -5.83 3.83 15.07; F94 6.53 1.07 13.49; F95 1.17 0.60 15.81"}, {"state": "LaF₂Br", "formula": "LaBrF₂", "bonded_neighbours_Å": {"La1": "F3 2.08, F2 2.08, Br4 2.78"}, "bader_charges_e": {"La1": 2.17, "F2": -0.73, "F3": -0.73, "Br4": -0.72}, "homo_lumo_gap_eV": {"r²SCAN+rVV10": 4.66, "HSE06-D3(BJ)": 5.03}, "positions_Å": "La1 7.36 8.36 8.51; F2 9.32 8.22 9.19; F3 6.54 6.50 8.04; Br4 6.85 10.41 6.69"}, {"state": "LaF₃", "formula": "LaF₃", "bonded_neighbours_Å": {"La1": "F2 2.10, F3 2.10, F4 2.10"}, "bader_charges_e": {"La1": 2.24, "F4": -0.75}}, {"state": "SiBr₄", "formula": "SiBr₄", "bonded_neighbours_Å": {"Si1": "Br4 2.19, Br3 2.19, Br5 2.19, Br2 2.19"}, "bader_charges_e": {"Si1": 2.72, "Br5": -0.68}}, {"state": "SiFBr₃", "formula": "SiBr₃F", "bonded_neighbours_Å": {"Si1": "F2 1.58, Br3 2.18, Br4 2.18, Br5 2.18"}, "bader_charges_e": {"Si1": 2.94, "F2": -0.86, "Br5": -0.69}}]}, "run_times": ["r²SCAN+rVV10 relaxation in our DFT code, with the learned potential PET-MAD choosing the steps, 11 runs (104 to 108 atoms): 36 to 130 s each on 16 vCPUs (AMD EPYC, Intel Xeon).", "r²SCAN+rVV10 single point in our DFT code, with a search for lower electronic states, 11 runs (104 to 108 atoms): 54 to 157 s each on 16 vCPUs (AMD EPYC, Intel Xeon).", "search for low forms with the learned potential PET-MAD and D3(BJ), 5 runs (104 to 108 atoms): 1,548 to 3,701 s each on 16 vCPUs (AMD EPYC, Intel Xeon).", "search for low forms with the learned potential PET-MAD and D3(BJ) (108 atoms): 1,878 s on 32 vCPUs (AMD EPYC).", "rev-vdW-DF2 single point in our DFT code, with a search for lower electronic states, 4 runs (104 to 108 atoms): 42 to 128 s each on 16 vCPUs (AMD EPYC, Intel Xeon).", "RPBE single point in our DFT code, with a search for lower electronic states, 4 runs (104 to 108 atoms): 34 to 45 s each on 16 vCPUs (AMD EPYC).", "HSE06-D3(BJ) single point in our DFT code, with a search for lower electronic states, 2 runs (104 to 108 atoms): 15 to 16 s each on one H100.", "ωB97M-V single point in our DFT code, with a search for lower electronic states, 3 runs (104 to 108 atoms): 33 to 36 s each on one H200.", "HSE06-D3(BJ) single point in our DFT code, with a search for lower electronic states (108 atoms): 348 s on 16 vCPUs (Intel Xeon).", "ωB97M-V single point in our DFT code, with a search for lower electronic states (108 atoms): 1,299 s on 16 vCPUs (AMD EPYC).", "search for a molecule's low forms with the learned potential OrbMol-v2, 6 runs (2 to 5 atoms): 9 to 17 s each on 8 vCPUs (AMD EPYC, Intel Xeon).", "r²SCAN+rVV10 relaxation of a molecule in our DFT code, with the learned potential OrbMol-v2 choosing the steps, 6 runs (2 to 5 atoms): 12 to 30 s each on 16 vCPUs (AMD EPYC).", "r²SCAN+rVV10 single point of a molecule in our DFT code, with a search for lower electronic states, 6 runs (2 to 5 atoms): 30 to 68 s each on 8 vCPUs (AMD EPYC, Intel Xeon).", "rev-vdW-DF2 single point of a molecule in our DFT code, with a search for lower electronic states, 6 runs (2 to 5 atoms): 18 to 35 s each on 8 vCPUs (AMD EPYC, Intel Xeon).", "RPBE single point of a molecule in our DFT code, with a search for lower electronic states, 6 runs (2 to 5 atoms): 9 to 50 s each on 8 vCPUs (AMD EPYC, Intel Xeon).", "HSE06-D3(BJ) single point of a molecule in our DFT code, with a search for lower electronic states, 3 runs (2 to 4 atoms): 19 to 27 s each on 8 vCPUs (AMD EPYC).", "ωB97M-V single point of a molecule in our DFT code, with a search for lower electronic states, 3 runs (2 to 4 atoms): 59 to 84 s each on 8 vCPUs (AMD EPYC).", "HSE06-D3(BJ) single point of a molecule in our DFT code, with a search for lower electronic states (4 atoms): 74 s on 16 vCPUs (Intel Xeon).", "ωB97M-V single point of a molecule in our DFT code, with a search for lower electronic states (4 atoms): 60 s on 16 vCPUs (AMD EPYC).", "HSE06-D3(BJ) single point in our DFT code, with a search for lower electronic states (104 atoms): 16 s on one H200.", "HSE06-D3(BJ) single point of a molecule in our DFT code, with a search for lower electronic states, 2 runs (5 atoms): 11 s each on one H200.", "ωB97M-V single point of a molecule in our DFT code, with a search for lower electronic states (5 atoms): 17 s on one H100.", "ωB97M-V single point of a molecule in our DFT code, with a search for lower electronic states (5 atoms): 17 s on one H200.", "r²SCAN+rVV10 single point of the bulk crystal in our DFT code, with a search for lower electronic states (24 atoms): 11 s on 16 vCPUs (AMD EPYC).", "rev-vdW-DF2 single point of the bulk crystal in our DFT code, with a search for lower electronic states (24 atoms): 9 s on 16 vCPUs (AMD EPYC).", "RPBE single point of the bulk crystal in our DFT code, with a search for lower electronic states (24 atoms): 9 s on 16 vCPUs (AMD EPYC).", "HSE06-D3(BJ) single point of the bulk crystal in our DFT code, with a search for lower electronic states (24 atoms): 364 s on 16 vCPUs (AMD EPYC).", "ωB97M-V single point of the bulk crystal in our DFT code, with a search for lower electronic states (24 atoms): 36 s on one H200."]}